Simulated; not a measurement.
{"what": "Modifying a surface, as before an etch: added F, on bare diamond(100), with symmetric dimers (2×1)", "coverage": "20 F atoms in the cell, which is 19.8 per nm², or 5/4 for each (1×1) cell of the unreconstructed face", "series": "The coverage changes, through 2, 4, 8, 12, 16, 20 and 24 in the cell.", "method": "Plane-wave PAW DFT in our DFT code, with a smooth cutoff centred on 570 eV, a Γ-centred 3×3 mesh, a dipole correction, and Gaussian smearing of 0.02 eV, extrapolated to zero. Slabs and gases were relaxed in r²SCAN+rVV10. RPBE, rev-vdW-DF2 and HSE06 are single points on the r²SCAN+rVV10 structures and lattice, and of those only rev-vdW-DF2 has dispersion. The cell keeps the untreated lattice, so a modified layer can be strained. Energies have no zero-point, thermal or spin–orbit terms, and none is a barrier. Each slab's energy had a search for lower electronic states, spin-polarised ones included (a lighter one in HSE06). Each gas is the lowest of a few shapes, in each functional's own lowest spin, which needn't be the measured ground state.", "starting_surface": "C₁₂₈H₁₆, over 101.2 Å². The slab was cut from the bulk crystal, with 8 atomic layers and a back of H-ended dimers. The lowest 3 layers and their H are held. In r²SCAN+rVV10 this slab is slightly lower with weak magnetic moments, which may be an artefact of the functional.", "search": "Basin hopping with short anneals, on the learned potentials PET-MAD-XS and PET-MAD-S (1.6), which have no spin, tried 18,588 structures, with the added atoms on the surface, in its bonds and beneath it. From the lowest, 200 more were tried on another learned potential. In at least one round the lowest there didn't count, as part of its layer had come off or stood too high. The lowest structures with other added elements were also tried here, first on a learned potential. The surface's own atoms could move, but none was added or lost. A structure didn't count if a molecule had come off, if two like added atoms had bonded, if one lay among the held atoms, or if it stood over 6 Å above the starting top. DFT calculated 13 of them and relaxed 3, with PET-MAD-S choosing the optimiser's steps. The lowest in this cell needn't be the real surface's form, nor one that it can reach.", "known_errors": "This kind's check against measurements passed for structures, and missed for energies and levels. In r²SCAN+rVV10, 25 bond lengths of adatoms on metals, Si and Ge were off by a mean 1.3% (0.03 Å), and the commonest site was right in all 30 layers, though for I on Ni(100) the lowest structure was a rebuilt one, and not the measured overlayer. It overbound H, O, Cl and I on metals by a mean 12% of the bond to the free atom (0.41 eV in 14 cases, against a mark of 8%), and by 28% in the four with a halogen. On those 14, rev-vdW-DF2 erred by 12% and RPBE by 5%. They take the lowest calculated coverage, which can be below the measured one. In r²SCAN+rVV10, eight changes of a work function, ionisation energy or electron affinity were off by a mean 38% (0.51 eV, against a mark of 25%), and 11 of 12 measured signs were right. The largest error was 87% (2.6 eV), for O on diamond, where the search found a rebuilt layer that the real surface needn't have. No binding energy was checked on a semiconductor. Against nine measured enthalpies of reactions among main-group gases, the bare electronic energies were off by a mean 2% (0.16 eV) in r²SCAN+rVV10, 8% in RPBE, 5% in rev-vdW-DF2 and 2% in HSE06. Against four of tungsten's fluorides, which also lack spin–orbit coupling, r²SCAN+rVV10 overbound by a mean 7% (0.9 eV). Removal energies haven't been checked against measurements, and aren't etch rates. They can jump by several eV between coverages, with how well the hole heals. Of about 1,600 whose remaining atoms another calculation also reached, a fifth were over 10% lower with the rest in its lowest known form. RPBE's removal energies can be far below the others'. In one test each on Si, TiN and HfO₂, relaxing the slabs in RPBE at its own volume raised them by 1, 5 and 19% (up to 0.65 eV), which closed under a fifth of that difference. A second search, twice as hard and from another seed, ended over 0.05 eV a cell above or below the first in 3 of 78 plain overlayers, and in 33 of 76 rebuilt layers. Those 33 differed by a median 3% of the mean reaction energy (0.04 eV), and four by over 10%. On the same structures and one k-point, VASP differed from our DFT code by a mean 0.7% in both 173 reaction energies (0.01 eV) and 100 removal energies (0.03 eV). Lower structures can still have been missed. A rebuilt layer's shift of levels depends on the structure that its search ended in, which all the methods share. In 76 such layers a second search moved it by a mean 22% (0.24 eV) in r²SCAN+rVV10, and by up to 2 eV, with a change of sign. It moved 78 plain overlayers' shifts by a mean 4%, and seven of those by 0.05 to 0.5 eV.", "lowest_structure_in_r²SCAN+rVV10": "Back bonds broken in the cell: 6. Added atoms that lie beneath a neighbour: 0. Atoms other than H, N, O, S and halogens that lie over 1.2 Å from the starting places that they best match: 2 C (up to 3.2 Å; 2 lifted by over 1.5 Å, and at most 1.9). New bonds among the surface's own atoms: 2 C–C.", "reaction_energies_eV (negative is downhill)": [{"reaction": "1/2 F₂(g) → F(surface)", "mean_from_the_starting_surface": {"r²SCAN+rVV10": -3.18, "RPBE": -2.6, "rev-vdW-DF2": -2.94, "HSE06": -3.02}, "methods_on_its_sign": "they agree", "mean_from_16_to_20_in_the_cell": {"r²SCAN+rVV10": -0.64, "RPBE": -0.03, "rev-vdW-DF2": -0.4, "HSE06": -0.23}}, {"reaction": "F(g) → F(surface)", "mean_from_the_starting_surface": {"r²SCAN+rVV10": -4.04, "RPBE": -3.58, "rev-vdW-DF2": -4.12, "HSE06": -3.79}, "methods_on_its_sign": "they agree"}, {"reaction": "HF(g) → F(surface) + 1/2 H₂(g)", "mean_from_the_starting_surface": {"r²SCAN+rVV10": -0.37, "RPBE": 0.1, "rev-vdW-DF2": -0.23, "HSE06": -0.11}, "methods_on_its_sign": "they disagree, though the two with dispersion agree"}], "taking_off_an_atom": {"about": "The energy to take one atom of the surface into the gas, alone or with ligands from within 5 Å. PET-MAD-S ranked up to 12 unlike atoms that have enough within that reach, mostly with only their own and the nearest others, and DFT relaxed what the easiest of those left behind. That had no further search, so each value is an upper bound on its reaction's energy in this cell. A lone atom was taken from a modified site. Bonds and moves are net changes, since a like atom can drop into the hole. Only these products were tried.", "from_this_surface": [{"leaves_as": "CF₃(g)", "its_unpaired_electrons_in_r²SCAN+rVV10": 1, "energy_eV": {"r²SCAN+rVV10": 1.13, "RPBE": -0.32, "rev-vdW-DF2": 0.98, "HSE06": 0.45}, "methods_on_the_sign": "they disagree, though the two with dispersion agree", "bonds_cut": {"C–C": 1}, "its_ligands": "It had 3 of its 3 ligands already.", "atoms_tried": 12, "largest_move_of_the_rest_Å": 0.71}, {"leaves_as": "CF₂(g)", "its_unpaired_electrons_in_r²SCAN+rVV10": 0, "energy_eV": {"r²SCAN+rVV10": 1.36, "RPBE": 0.03, "rev-vdW-DF2": 1.01, "HSE06": 0.84}, "methods_on_the_sign": "too near zero to tell", "bonds_cut": {"C–C": 1, "C–F": 1}, "net_bonds_gained_by_the_rest": {"C–F": 1}, "its_ligands": "It had 2 of its 2 ligands already.", "atoms_tried": 12, "largest_move_of_the_rest_Å": 1.48}, {"leaves_as": "CF₄(g)", "its_unpaired_electrons_in_r²SCAN+rVV10": 0, "energy_eV": {"r²SCAN+rVV10": -0.61, "RPBE": -2.26, "rev-vdW-DF2": -0.82, "HSE06": -1.39}, "methods_on_the_sign": "they agree", "bonds_cut": {"C–C": 1, "C–F": 1}, "its_ligands": "It had 3 of its 4 ligands, and took 1 from other atoms.", "atoms_tried": 12, "largest_move_of_the_rest_Å": 0.9, "doubts": ["Some of these results are doubtful; see the notes after them."], "notes_on_the_results": {"doubts": ["In rev-vdW-DF2 the program warned of: unconfirmed state."]}}], "from_the_starting_surface": [{"leaves_as": "C(g)", "its_unpaired_electrons_in_r²SCAN+rVV10": 2, "energy_eV": {"r²SCAN+rVV10": 9.87, "RPBE": 9.75, "rev-vdW-DF2": 10.45, "HSE06": 10.34}, "methods_on_the_sign": "they agree", "bonds_cut": {"C–C": 3}, "atoms_tried": 3, "largest_move_of_the_rest_Å": 0.55, "doubts": ["Some of these results are doubtful; see the notes after them."], "notes_on_the_results": {"doubts": ["In r²SCAN+rVV10 the program warned of: unconfirmed state.", "In RPBE the program warned of: unconfirmed state.", "In rev-vdW-DF2 the program warned of: unconfirmed state."]}}]}, "the_modified_layer": {"about": "All in r²SCAN+rVV10, as means over each group. For the surface's own atoms, two numbers are the values before and after the modification. Bonds are judged by distance. A back bond joins two of the starting surface's atoms, other than H and terminal groups, and counts as broken once it's 25% longer or another atom has gone into it. ICOHP (more negative for a stronger covalent bond, and not a bond energy) and the bond order ICOBI come from our DFT code's own, still provisional projection, and compare only between bonds of the same elements. Bader's charges are left out where their basins are in doubt. Löwdin's depend on the projection, and show only trends.", "added_atoms": [{"atoms": "20 F, bonded to 1 C", "height_over_those_Å": 0.94, "Bader_charge_e": -0.66, "Löwdin_charge_e": -0.22, "F–C": {"length_Å": 1.341, "ICOHP_eV": -13.21, "ICOBI": 0.92}}], "lowest_and_highest_added_atom_over_the_starting_top_Å": [0.89, 2.52], "mean_distance_to_the_nearest_like_added_atom_Å": {"F": 2.25}, "the_surface's_atoms": [{"atoms": "10 C, bonded to 1 F of the added atoms", "rise_Å": 0.08, "Bader_charge_e": [-0.04, 0.66], "change_of_Löwdin_charge_e": 0.31, "size_of_the_Hirshfeld_moment_μB": [0.26, 0.01], "back_bonds_an_atom": {"before": 3.0, "kept": 3.0}, "kept_back_bonds": {"to": "C", "length_Å": [1.469, 1.568], "ICOHP_eV": [-12.84, -10.19], "ICOBI": [1.185, 0.92]}}, {"atoms": "2 C, bonded to 2 F of the added atoms", "rise_Å": 0.15, "Bader_charge_e": [-0.04, 1.24], "change_of_Löwdin_charge_e": 0.6, "size_of_the_Hirshfeld_moment_μB": [0.26, 0], "back_bonds_an_atom": {"before": 3.0, "kept": 2.0, "broken": 1.0}, "kept_back_bonds": {"to": "C", "length_Å": [1.507, 1.536], "ICOHP_eV": [-11.5, -10.86], "ICOBI": [0.983, 0.926]}}, {"atoms": "2 lifted C, bonded to 3 F of the added atoms", "rise_Å": 1.9, "Bader_charge_e": [-0.04, 1.99], "change_of_Löwdin_charge_e": 0.88, "size_of_the_Hirshfeld_moment_μB": [0.26, 0.01], "back_bonds_an_atom": {"before": 3.0, "kept": 0.0, "broken": 3.0, "new": {"C": 1.0}}}], "broken_back_bonds_in_the_cell": 6, "the_cell's_net_and_summed_absolute_moments_μB": {"before": [0.0, 4.2], "after": [0.0, 2.5]}}, "levels_eV": {"about": "The edges are the highest filled and lowest empty levels on the mesh, from the vacuum over the top face. The whole slab's are often states of its untreated back. They are a thin slab's, which may be surface states, and aren't the bulk's ionisation energy or electron affinity.", "edges": {"r²SCAN+rVV10": {"before": {"whole_slab": [-5.97, -4.09]}, "after": {"whole_slab": [-7.72, -5.14]}}, "HSE06": {"before": {"whole_slab": [-6.35, -3.8]}, "after": {"whole_slab": [-8.32, -5.0]}}}, "rise_of_the_vacuum_level_over_the_held_atoms'_potential": {"r²SCAN+rVV10": 1.46, "RPBE": 1.33, "rev-vdW-DF2": 1.35, "HSE06": 1.63}}, "other_structures": {"others_that_r²SCAN+rVV10_relaxed_to_within_0.01_to_0.2_eV_a_cell": 0}, "structure": {"about": "Relaxed in r²SCAN+rVV10, in Cartesian Å, and without its 64 deepest atoms.", "cell": [[10.062, 0.0, 0.0], [0.0, 10.062, 0.0], [0.0, 0.0, 27.0]], "added": ["F 1.97 2.52 11.55", "F 1.97 7.55 11.55", "F 1.75 9.61 11.40", "F 1.75 4.58 11.40", "F 3.72 8.80 11.38", "F 3.72 3.77 11.38", "F 9.91 3.71 10.41", "F 9.91 8.75 10.41", "F 7.43 3.80 10.38", "F 7.43 8.83 10.38", "F 7.52 1.26 10.37", "F 7.52 6.30 10.37", "F 0.00 1.21 10.35", "F 0.00 6.24 10.35", "F 2.73 0.98 10.19", "F 2.73 6.01 10.19", "F 5.08 2.33 10.05", "F 5.08 7.36 10.05", "F 5.09 5.23 9.92", "F 5.09 0.20 9.92"], "others": ["C 2.49 8.62 10.93", "C 2.49 3.59 10.93", "C 2.55 8.36 9.27", "C 2.55 3.32 9.27", "C 5.06 6.34 9.16", "C 5.06 1.31 9.16", "C 10.02 3.33 9.13", "C 10.02 8.36 9.13", "C 7.48 3.35 9.11", "C 7.48 8.38 9.11", "C 7.53 1.72 9.10", "C 7.53 6.76 9.10", "C 10.06 1.71 9.10", "C 10.06 6.74 9.10", "C 2.57 1.69 9.07", "C 2.57 6.72 9.07", "C 1.26 3.72 8.39", "C 1.26 8.75 8.39", "C 8.78 3.72 8.31", "C 8.78 8.75 8.31", "C 1.27 6.40 8.30", "C 1.27 1.36 8.30", "C 3.71 3.75 8.30", "C 3.71 8.78 8.29", "C 8.80 6.39 8.29", "C 8.80 1.36 8.29", "C 6.29 6.36 8.28", "C 6.30 1.33 8.28", "C 3.80 6.38 8.26", "C 3.80 1.35 8.26", "C 6.33 3.74 8.22", "C 6.33 8.77 8.22", "C 1.26 5.04 7.52", "C 1.26 0.01 7.52", "C 8.80 5.04 7.49", "C 8.80 0.01 7.49", "C 3.76 5.04 7.48", "C 3.76 0.01 7.48", "C 6.30 5.03 7.45", "C 6.30 10.06 7.45", "C 3.81 2.58 7.36", "C 3.81 7.61 7.36", "C 1.27 2.57 7.35", "C 1.27 7.60 7.35", "C 6.25 7.59 7.33", "C 6.25 2.56 7.33", "C 8.79 2.56 7.32", "C 8.79 7.59 7.32", "C 0.00 5.04 6.58", "C 0.00 0.01 6.58", "C 2.51 5.04 6.57", "C 2.51 0.01 6.56", "C 5.03 5.04 6.55", "C 5.03 0.01 6.55", "C 7.56 5.04 6.55", "C 7.56 0.01 6.55", "C 2.52 2.56 6.48", "C 2.52 7.59 6.48", "C 0.00 2.56 6.48", "C 0.00 7.59 6.47", "C 5.03 2.56 6.46", "C 5.03 7.60 6.46", "C 7.54 2.55 6.46", "C 7.54 7.58 6.46", "C 0.00 6.29 5.69", "C 0.00 1.26 5.69", "C 2.51 6.30 5.69", "C 2.51 1.27 5.69", "C 5.03 6.29 5.68", "C 5.03 1.26 5.68", "C 7.55 6.29 5.67", "C 7.55 1.26 5.67", "C 0.00 3.81 5.57", "C 0.00 8.85 5.57", "C 2.52 3.81 5.57", "C 2.52 8.84 5.57", "C 7.55 3.81 5.56", "C 7.55 8.84 5.56", "C 5.03 3.82 5.56", "C 5.03 8.85 5.56"]}, "run_times": ["r²SCAN+rVV10 relaxation of the starting surface in our DFT code, with other functionals' single points (144 atoms): 2,129 s on 16 vCPUs (AMD EPYC).", "r²SCAN+rVV10 relaxations of a gas in our DFT code, with other functionals' single points, 8 runs (1 to 5 atoms): 29 to 1,851 s each on 8 vCPUs (AMD EPYC).", "relaxations with the treatment undone, on the learned potential PET-MAD-S (1.6): 55 s on 16 vCPUs (AMD EPYC).", "r²SCAN+rVV10 relaxations of the surfaces that products leave behind, in our DFT code, with other functionals' single points, 2 runs (143 to 161 atoms): 2,890 to 6,624 s each on 16 vCPUs (AMD EPYC).", "HSE06 single points in our DFT code, from r²SCAN+rVV10's states (143 atoms): 88 s on one H200.", "basin hopping on the learned potentials PET-MAD-XS and PET-MAD-S (1.6), 2 runs (164 atoms): 5,901 to 6,847 s each on 16 vCPUs (AMD EPYC, Intel Xeon).", "random changes to structures, with no calculation: 21 s on 4 vCPUs (AMD EPYC).", "relaxations with a learned potential, and not DFT, 3 runs (164 atoms): 1 to 35 s each on one shared H100.", "r²SCAN+rVV10 relaxations of a coverage's candidates in our DFT code, with other functionals' single points (164 atoms): 3,844 s on 16 vCPUs (AMD EPYC).", "HSE06 single points in our DFT code, from r²SCAN+rVV10's states (160 atoms): 151 s on one H100.", "a look for atoms to remove, on the learned potential PET-MAD-S (1.6): 129 s on 16 vCPUs (Intel Xeon)."]}